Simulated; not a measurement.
{"formula": "Mg5Pt4Ag", "space_group": "P4/mmm", "property": "orbital make-up of the electronic states", "method": {"name": "r²SCAN, with Löwdin's projections of the states", "program": "our DFT code", "known_error": "In our tests on 61 crystals, our DFT code and VASP agreed within 0.05 eV on a centre and 1 point on a share nine times in ten, but another choice of orbitals often changes a share by 10 to 60% of itself, and typically moves a centre by 0.1 eV, or by 0.3 for an early metal's d and 0.7 for a metal's p."}, "notes": ["Our DFT code projects the states on free atoms' orbitals, made orthogonal by Löwdin's method, and our own script averages over energy, so counts and shares are approximate.", "A shell's centre is the mean energy of the middle 80% of its filled states, over all its element's atoms, and its marks are the means around their 10% and 90% points. Its count includes its share of the bonds, so a formally empty shell has one too.", "Energies are from the Fermi level, and states are counted down to −12 eV. A shell may have gaps between its marks, so its centre is a mean and needn't be a level. Weight in a distant band can pull a mark far out, and the centre too.", "Densities of states are of both spins, and are converged to about 5%, except beside narrow peaks and in dips. Those at the Fermi level are averaged over about 0.1 eV, so beside a steep edge they take in its tail.", "These states are calculated without spin–orbit coupling, which would split Pt 5d."], "caution": "Some of these results are doubtful; see the notes after them.", "values": {"filled_shells": {"Pt 5d": {"electrons_per_atom": 9.4, "centre_eV": -3.42, "lower_mark_eV": -5.0, "upper_mark_eV": -2.0}, "Ag 4d": {"electrons_per_atom": 9.9, "centre_eV": -5.37, "lower_mark_eV": -6.1, "upper_mark_eV": -4.4}}, "states_at_the_fermi_level_per_eV_per_atom": 0.22, "mean_states_per_eV_per_atom_in_ranges_from_the_fermi_level": {"−1.5 to 0 eV": 0.26, "−0.3 to 0 eV": 0.22, "0 to 0.3 eV": 0.23, "0 to 1.5 eV": 0.28}, "shares_at_the_fermi_level_percent": {"Pt 5d": 22, "Ag 4d": 1, "the rest": 77}, "states_at_the_fermi_level_per_eV_per_atom_of_its_element": {"Pt 5d": 0.12, "Ag 4d": 0.032}}, "structure": {"cell": {"a": 3.012, "c": 17.597}, "sites": [["Mg", "1a", 0, 0, 0], ["Mg", "2g", 0, 0, 0.194], ["Mg", "2g", 0, 0, 0.3866], ["Pt", "2h", 0.5, 0.5, 0.0973], ["Pt", "2h", 0.5, 0.5, 0.2926], ["Ag", "1d", 0.5, 0.5, 0.5]], "relaxed_in": "r²SCAN", "starting_structure": "a calculated one from the Alexandria database"}, "ground_state": {"method": "r²SCAN", "program": "our DFT code", "energy_above_hull_meV_per_atom": 11, "magnetic_order": "none"}, "notes_on_the_results": {"notes": ["Within 1.5 eV of the Fermi level the density of states, per eV and atom and averaged over about 0.1 eV, is highest (0.37) at +0.65 eV. Within 1.5 eV of the Fermi level it is lowest (0.22) at −0.10 eV.", "The rest of the states lies in shells that aren't named, such as most elements' outer s, or in no orbital, as between the atoms. At the Fermi level it is so large that the named shells are a poor description. Most metals' empty p shells aren't projected on, so their neighbours' counts and shares take in part of that weight."]}, "run_times": {"this_property": ["Our DFT code, r²SCAN single point with density of states (10 atoms, 432 k-points, 1,936-point k-mesh for the density of states): 18 s on 16 vCPUs (AMD EPYC)."]}}